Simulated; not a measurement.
{"step": "Rh(acac)(cod)* → Rh(acac)* + cod*", "covered_by": "NH*, 9 in the cell, or 5.7 a nm²", "abbreviations": {"acac": "acetylacetonate, C5H7O2", "cod": "1,5-cyclooctadiene, C8H12"}, "face": "Rh(111)", "about": "Part of a network of reactions for the thermal atomic layer deposition of Rh on itself. The slab was cut from the crystal at rev-vdW-DF2's lattice (a = 3.811 Å), and is 6.6 Å thick, with its lowest 50% of atoms held. In rev-vdW-DF2's tests of this slab with Cl, CO and an adatom, a finer k-mesh than the energies' moved an energy of adsorption by up to 0.01 eV (0.6%), a wider cell (where the site was the same) by 0.04 eV (2.1%), and more held layers by 0.06 eV (3.0%), where the percentages are of those energies' mean size. The clean slab has no moment in rev-vdW-DF2, but r²SCAN+rVV10 has a magnetic state that is 3 meV an atom lower, which isn't used.", "method": "Plane-wave PAW DFT in our DFT code. rev-vdW-DF2 made the structures and vibrations, from starts that learned potentials proposed, and r²SCAN+rVV10, optB88-vdW and RPBE are single points on those structures. optB88-vdW is close kin to rev-vdW-DF2, so their agreement shows little. RPBE has no dispersion, so it binds large fragments too weakly, to the slab and to each other. A star marks what is adsorbed. Energies are electronic, with no zero-point energy unless they say so. PET-MAD ran with D3 dispersion. The slab is Rh100, with its lowest 50 atoms held, in a cell of 1.57 nm² by 27.5 Å, with a dipole correction. Its k-mesh is 2×2 shifted for structures and 3×3 for energies, which are extrapolated from a Gaussian smearing of 0.2 eV. Each energy had a search for lower electronic states. rev-vdW-DF2's also tested for a magnet, and the other methods have spin only where it found one. In a bond or a structure the slab's atoms are marked (s) and the layer's (l), and z is from the slab's highest atom under the layer alone. Atoms count as bonded within 1.22 times the sum of their covalent radii plus 0.1 Å, and hollows of different stacking aren't told apart. Wavenumbers are with the slab held still, so by the reduced mass the stretch of a bond to one of its atoms is too low, by up to about half where that atom is much the lighter. The layer is held still too, so the stretch of a heavy atom's bond to one of its light atoms can be several times too low. The layer's copies are spectators, and whatever the equation names is added to them. Every structure has that same count, which stay whole on the slab but are arranged anew, and its energy is taken against the layer alone, as its own search arranged it, which needn't be the lowest way. What is added can squeeze the spectators into the rest of a small cell, which can cost more than on a wide face at this coverage. Only a metal atom that is added, bare or in a complex, may bond to spectators, and not if one of its ligands is their like. Any other bond to one counts as another species, and so as another step. Whether such a layer would form, or last at a process's temperature, isn't tested here. Each reactant and product is at its lowest found, in a cell of its own with the whole layer. But Rh(acac)(cod)* was sought by landing the free molecule, so a lower form may lie behind a barrier. A path may pass through such a form, and the values still count from the given one.", "the_layer_alone_in_rev-vdW-DF2": {"copies_by_their_bonds": {"N to 3 Rh": 9}}, "search": "The learned potential PET-MAD began 64 scans, and refined the lowest. DFT tried 3 of its lowest paths, and a lower one may exist. Moves between sites, of the spectators too, are taken to be faster than the step.", "known_errors": ["Against 15 barriers of small molecules on Ru, Rh, Ir and NiAl, derived from measurements (three are those of functionals that match molecular beams, one of them RPBE), the mean absolute error was 0.41 eV (46% of the mean size) in rev-vdW-DF2, 0.50 (55%) in r²SCAN+rVV10, 0.35 (39%) in optB88-vdW and 0.16 (18%) in RPBE. On average rev-vdW-DF2 put the 7 from the gas 0.56 eV (77%) too low, the 5 splittings on the surface 0.29 eV (31%) too low and the 3 recombinations 0.28 eV (22%) too high. In rev-vdW-DF2, 29 differences between them of over 0.2 eV (0.87 on average) were 58% off, and 86% had the right sign. So rev-vdW-DF2 missed our pass mark (0.2 eV and 25%, with differences under 50% off and 85% right in sign). RPBE met it. Trends between faces are barely tested. No measured case had a halogen, a precursor or a large ligand, or was on Mo or a silicide.", "In all 26 whole reactions that were checked against tabulated enthalpies (of metal halides, carbonyls and RuO₄), all four methods put the way from the gaseous precursor to the film too far uphill, by a mean 1.6 to 1.9 eV a molecule (47% to 57% of the mean size). Their spread doesn't show this error, and how it's shared among the steps is unknown.", "That check is of clean faces. Among spectators only two values were checked, water's binding among O on Ru and CO's barrier to burning among O on Rh (with 0.44 of a layer, against the measured 0.5), and the mean absolute error was 0.18 eV (20% of the mean size) in rev-vdW-DF2, 0.33 (37%) in r²SCAN+rVV10, 0.18 (21%) in optB88-vdW and 0.27 (30%) in RPBE. These are too few for a pass.", "A lower arrangement may exist. A fragment that is no step's reactant has seldom had such a start.", "Of 161 random states and tops on covered faces, a search twice as long from another seed found one lower by over 0.1 eV for 29 (18%), by 1.12 eV at most, and only a higher one for 25. It found one for 1 of the 2 that had none.", "In 14 random cases with no spin in the narrower cells, VASP's r²SCAN+rVV10 gave the saddles' heights over their two ends within 0.008 eV of this program's on average (1.0% of their mean size), and 0.04 eV at worst."], "outcome": "On the lowest proposed path DFT couldn't converge this step's saddle, so the barrier is only an estimate, which may be too high or too low. The top is no stationary point: DFT relaxed it with its reacting coordinates held where PET-MAD's path was highest, and with springs on any other bond within the adsorbate that was about to part. Its distances from the slab were held too, as a first relaxation slid away from that point or was otherwise unsound. ", "in_rev-vdW-DF2": {"apart": {"Rh(acac)(cod)*": "it lies clear of the slab"}, "at_the_top": {"bonds_to_the_slab_Å": {"Rh1–Rh(s)": [2.38, 2.48, 2.96, 2.97]}, "own_bonds_Å": {"C2–C6": 1.51, "Rh1–O7": 2.05, "C6–O7": 1.28, "C6–C8": 1.4, "C8–C10": 1.41, "C10–C11": 1.51, "Rh1–O15": 2.12, "C10–O15": 1.27, "C16–C18": 1.35, "C18–C20": 1.5, "C20–C23": 1.53, "C23–C26": 1.51, "C26–C28": 1.34, "C28–C30": 1.5, "C16–C33": 1.51, "C30–C33": 1.54}, "bader_charge_e": -0.15, "bader_charges_e": {"Rh1": 0.47, "C2": -0.0, "C6": 0.75, "O7": -1.07, "C8": -0.08, "C10": 0.78, "C11": -0.0, "O15": -1.09, "C16": -0.04, "C18": -0.05, "C20": 0.04, "C23": 0.06, "C26": -0.07, "C28": -0.05, "C30": 0.04, "C33": 0.06}, "work_function_eV": {"the_layer_alone": 3.68, "with_it": 3.63}, "wavenumbers_cm-1": "14i 5 32 42 47 52 58 80 87 88 97 117 131 142 159 162 170 192 212 226 238 244 246 269 345 360 398 409 459 486 525 561 626 635 653 659 700 710 764 792 821 828 887 898 918 921 959 964 982 988 997 1004 1004 1006 1012 1066 1074 1127 1171 1171 1185 1212 1241 1251 1261 1288 1303 1332 1334 1335 1344 1376 1379 1390 1395 1407 1413 1418 1425 1429 1435 1476 1489 1520 1637 1648 2801 2866 2889 2898 2904 2944 2946 2949 2953 2985 2988 2990 2995 3017 3028 3029 3034 3041 3077", "to_the_nearest_spectators_Å": ["H25–H(l) 1.73", "H3–H(l) 2.26", "C8–H(l) 2.36"]}}, "notes": ["Rh(acac)(cod)* is bound differently on the clean face (Rh to 2 Rh; C to 1 Rh (×3); O to 1 Rh (×2)), so the two faces' values are of unlike states.", "The clean face's top is no saddle.", "In RPBE the reactant lies above the free molecule at this structure, so barriers and rates from that state mean little there."], "doubts": ["The barrier to getting through the layer from the gas has no estimate here, and may be what limits this step."], "run_times": ["a search for a fragment's layers with the learned potential PET-MAD (162 atoms): 2,649 s on 16 vCPUs (AMD EPYC).", "anneals by molecular dynamics, and relaxations with a learned potential, and not DFT (118 atoms): 111 s on one shared H100.", "relaxations with a learned potential, and not DFT (118 atoms): 1 s on one shared H100.", "rev-vdW-DF2 relaxation of a slab in our DFT code, 4 runs (118 atoms): 83 to 121 s each on 16 vCPUs (AMD EPYC).", "rev-vdW-DF2 single point on a slab in our DFT code, with a search for lower electronic states, 3 runs (118 atoms): 78 to 1,152 s each on 16 vCPUs (AMD EPYC).", "a search for a fragment's poses with the learned potential PET-MAD (135 atoms): 2,110 s on 16 vCPUs (AMD EPYC).", "a search for a step's saddles with the learned potential PET-MAD, 2 runs (135 to 153 atoms): 7,792 to 7,950 s each on 16 vCPUs (AMD EPYC).", "a search for a fragment's poses among spectators with the learned potential PET-MAD (153 atoms): 1,840 s on 16 vCPUs (AMD EPYC).", "rev-vdW-DF2 search for a saddle and its ends in our DFT code, with the learned potential PET-MAD choosing the steps (153 atoms): 15,616 s on 16 vCPUs (Intel Xeon).", "r²SCAN+rVV10 single point on a slab in our DFT code, with a search for lower electronic states, 2 runs (118 to 153 atoms): 411 to 808 s each on 16 vCPUs (AMD EPYC).", "optB88-vdW single point on a slab in our DFT code, with a search for lower electronic states, 2 runs (118 to 153 atoms): 148 to 624 s each on 16 vCPUs (AMD EPYC, Intel Xeon).", "RPBE single point on a slab in our DFT code, with a search for lower electronic states, 2 runs (118 to 153 atoms): 116 to 131 s each on 16 vCPUs (AMD EPYC).", "rev-vdW-DF2 relaxation of a held top in our DFT code, with the learned potential PET-MAD choosing the steps (153 atoms): 257 s on 16 vCPUs (AMD EPYC).", "a run of our DFT code that needed more memory (153 atoms): 506 s on 16 vCPUs (Intel Xeon).", "rev-vdW-DF2 single point on a slab in our DFT code, with a search for lower electronic states (153 atoms): 2,734 s on 32 vCPUs (Intel Xeon).", "rev-vdW-DF2 force constants of an adsorbate by finite differences in our DFT code, 6 runs (153 atoms): 2,030 to 3,406 s each on 16 vCPUs (AMD EPYC, Intel Xeon)."]}